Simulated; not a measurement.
{"formula": "NaMg4(AsO4)3", "space_group": "I-42d", "property": "refractive index and optical absorption", "method": {"name": "r²SCAN by independent particles, moved to HSE06's gap, without excitons, local fields, phonons or spin–orbit coupling", "program": "dft", "known_error": "In our tests on 54 crystals with direct gaps over 1.2 eV, it missed the refractive index measured below the gap by 3% on average, while Abbe numbers were about a quarter too high, and absorption near the edge was often only half the measured."}, "notes": ["The remaining notes are on the crystal's structure and ground state.", "The gap in r²SCAN is typically 20 to 30% too narrow, by our tests."], "structure": {"cell": {"a": 6.81, "c": 19.163}, "sites": [["Na", "4a", 0, 0, 0], ["Mg", "8c", 0, 0, 0.2708], ["Mg", "8d", 0.2572, 0.25, 0.125], ["As", "4b", 0, 0, 0.5], ["As", "8d", 0.845, 0.25, 0.125], ["O", "16e", 0.0077, 0.2034, 0.1906], ["O", "16e", 0.0461, 0.224, 0.3491], ["O", "16e", 0.0579, 0.2068, 0.5441]], "relaxed_in": "r²SCAN", "starting_structure": "a measured one from the Crystallography Open Database"}, "values": {"refractive_index_at_long_wavelengths": 1.7, "electronic_permittivity": 2.89, "refractive_index_at_589_nm": 1.72, "refractive_index_at_589_nm_by_polarisation": {"across c": 1.73, "along c": 1.69}, "birefringence_at_long_wavelengths": 0.036, "birefringence_at_589_nm": 0.038, "abbe_number": 58, "onset_of_direct_absorption_at_1_per_μm_eV": 5.82, "onset_above_band_gap_eV": 0.21, "onset_of_direct_absorption_at_10_per_μm_eV": 6.49, "direct_absorption_at_589_nm_per_μm": 0, "efficiency_of_an_ideal_solar_cell_0.5_μm_thick_by_direct_absorption_percent": 0.0}, "ground_state": {"method": "r²SCAN", "program": "dft", "energy_above_hull_meV_per_atom": 0, "magnetic_order": "none"}, "notes_on_the_results": {"notes": ["Every transition is moved up by 1.24 eV, which makes the least direct gap 5.72 eV, as in HSE06. The band gap in HSE06 is 5.61 eV, and without phonons nothing is absorbed between the two.", "The transition across r²SCAN's least direct gap, at Γ, is forbidden or nearly so: its Kane energy 2|p|²/m is under 0.01 eV. The first transition at that point whose mean Kane energy is 1 eV or more lies 0.04 eV higher.", "Some polarisation reaches 1 per μm at 5.79 eV, and at 6.00 eV all of them do, a spread of 0.21 eV. By axis, it is first reached at 5.79 eV across c and 6.00 eV along c.", "Up to 13 eV, the mean ε₂, smoothed by 0.1 eV, has peaks of 1.6 at 8.4 eV and 3.8 at 11.5 eV.", "The onsets share the error of HSE06's gap. In our tests on crystals other than halides to which it gave 4 to 6 eV, HSE06 missed 14 measured band gaps by 0.4 eV on average, nearly always too narrow, and 28 edges of absorption by as much, either way."]}, "run_times": {"this_property": ["HSE06 single point with band energies (40 atoms, 16 k-points, bands at 3 k-points): 61 s on 16 vCPUs (AMD EPYC).", "r²SCAN single point with independent-particle optics (40 atoms, 32 k-points, 270 bands, k·p interpolation between the k-points): 1.7 min on 4 vCPUs (AMD EPYC).", "r²SCAN single point with independent-particle optics (40 atoms, 32 k-points, 1 k-point for the optics, 63 empty bands): 46 s on 4 vCPUs (AMD EPYC).", "Together these used 26 vCPU-minutes."]}}